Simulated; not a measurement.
{"formula": "Tl3CoBr5", "space_group": "I4/mcm", "property": "band gap", "method": {"name": "HSE06, without phonons or spin–orbit coupling, but for the values that name the coupling", "program": "dft", "known_error": "In our tests on 44 magnetic insulators of 3d metals, HSE06 missed the measured gap, mostly an edge of absorption, by 0.7 eV on average, and was usually too wide."}, "notes": ["HSE06's band edges were sought on its k-mesh, at points where the ground state's bands lie at or near their edges, and where its own levels pointed to a narrower gap. So a place that symmetry doesn't fix is usually taken from those bands, and is only rough.", "Excitations within a partly filled d shell can absorb light far below this gap.", "That is with the moments along c, and is only an estimate, since a magnet's band edges may be other states in the two methods.", "Coordinates of k are in the reciprocal axes of the conventional cell.", "The remaining notes are on the crystal's structure and ground state.", "r²SCAN+U+rVV10 can choose the wrong magnetic order, or give one to a crystal that really has none."], "values": {"band_gap_eV": 3.16, "gap_type": "indirect, but nearly direct", "valence_top_at": "near k = (0.13, 0, 0.93)", "conduction_bottom_at": "Γ", "least_direct_gap_eV": 3.18, "least_direct_gap_at": "Γ", "band_gap_with_spin_orbit_eV": 3.02, "sizes_of_the_largest_moments_within_atomic_spheres_μB": {"Co": 2.6}}, "structure": {"cell": {"a": 8.522, "c": 15.248}, "sites": [["Tl", "4a", 0, 0, 0.25], ["Tl", "8h", 0.1508, 0.6508, 0], ["Co", "4b", 0, 0.5, 0.25], ["Br", "4c", 0, 0, 0], ["Br", "16l", 0.1575, 0.6575, 0.3473]], "relaxed_in": "r²SCAN+U+rVV10 (U = 2.3 eV on Co)", "starting_structure": "a calculated one from the Alexandria database"}, "ground_state": {"method": "r²SCAN+U+rVV10", "program": "dft", "energy_above_hull_meV_per_atom": 0, "band_gap_eV": 2.45, "band_gap_with_spin_orbit_eV": 2.31, "magnetic_order": "antiferromagnetic"}, "notes_on_the_results": {"notes": ["The gap with spin–orbit coupling is HSE06's, less the 0.14 eV that the coupling takes from the gap in r²SCAN+U+rVV10 on this structure."]}, "run_times": {"this_property": ["HSE06 single point with band energies (18 atoms, 16 k-points, bands at 4 k-points, spin-polarised): 57 s on 16 vCPUs (AMD EPYC)."]}}